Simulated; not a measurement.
{"formula": "LiCu3MnSe4", "space_group": "P-43m", "property": "band gap", "method": {"name": "HSE06, without phonons or spin–orbit coupling", "program": "dft", "known_error": "In our tests HSE06 and r²SCAN disagreed on which magnets are half-metals, as on Co₂MnSi and Co₂FeSi, and we have no test of one spin's gap against measurement."}, "notes": ["HSE06 exaggerates a metal's splitting of the spins, and can make a half-metal of one that really has no such gap, or no moments.", "The calculation keeps the crystal's symmetry, so it could miss a gap that needs orbitals or charges to order, or atoms to pair.", "The remaining notes are on the crystal's structure and ground state.", "r²SCAN can give a metal moments that are too large, or that the real one lacks, and can choose the wrong order."], "caution": "The crystal's structure or ground state is in some doubt; see the notes after the results.", "structure": {"cell": {"a": 5.675}, "sites": [["Li", "1a", 0, 0, 0], ["Cu", "3c", 0, 0.5, 0.5], ["Mn", "1b", 0.5, 0.5, 0.5], ["Se", "4e", 0.2547, 0.2547, 0.2547]], "relaxed_in": "r²SCAN", "starting_structure": "a calculated one from the Open Quantum Materials Database"}, "values": {"band_gap_eV": 0.0, "gap_of_one_spin_eV": 3.14}, "ground_state": {"method": "r²SCAN", "program": "dft", "energy_above_hull_meV_per_atom": 35, "band_gap_eV": 0.0, "magnetic_order": "ferromagnetic"}, "notes_on_the_results": {"notes": ["It is a half-metal in HSE06: the minority spin has a gap of 3.14 eV, with the Fermi level about 0.3 eV above the gap's lower edge.", "In r²SCAN it is a half-metal too.", "The remaining notes are on the crystal's structure and ground state.", "The Mn ions lie on a symmetry axis and, by a rough count from the net moment, may have their d level partly filled. Uniform strains that split it led to no clearly lower state, but no run started from a Jahn–Teller distortion that alternates from ion to ion. So r²SCAN could have missed a gap that needs such a distortion, or an order of the orbitals or charges."]}, "run_times": {"this_property": ["HSE06 single point with band energies, 3 runs (9 atoms, 5×5×5 k-mesh, spin-polarised): from 53 s (bands at 1 k-point) to 2.1 min (bands at 6 k-points) on 16 vCPUs (Intel Xeon), summing to 4.4 min.", "PBEsol+U single point, 2 runs (9 atoms, 3×3×3 k-mesh, spin-polarised): 4 s each on 4 vCPUs (AMD EPYC).", "PBEsol+U search for the lowest filling of the orbitals (9 atoms, 3×3×3 k-mesh, spin-polarised, light settings): 4 s on 4 vCPUs (Intel Xeon).", "Together these used 71 vCPU-minutes."]}}